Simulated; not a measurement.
{"formula": "ScCoGa5", "space_group": "P4/mmm", "property": "electric field gradients and quadrupole couplings", "method": {"name": "r²SCAN", "program": "dft", "known_error": "In our tests on 74 crystals, 83 quadrupole couplings of various elements lay typically 10% from the measured ones, and within 25% four times in five, though small ones can be far off."}, "notes": ["The gradients are for atoms at rest. Vzz is the tensor's principal value of largest size. A coupling is the size of eQVzz/h, for the isotope's tabulated quadrupole moment Q (Stone, IAEA, INDC(NDS)-0833, 2021). A site's number counts its element's sites in the structure's order."], "caution": "Some of these results are doubtful; see the notes after them.", "values": {"sites": {"Sc": {"Vzz_1e21_V_per_m2": -0.65, "asymmetry": 0.0, "isotope": "45Sc", "quadrupole_coupling_size_MHz": 3.44, "highest_NQR_line_MHz": 0.737}, "Co": {"Vzz_1e21_V_per_m2": null}, "Ga1": {"Vzz_1e21_V_per_m2": 4.56, "asymmetry": 0.0, "Vzz_axis": "along c", "isotope": "69Ga", "quadrupole_coupling_size_MHz": 18.9, "highest_NQR_line_MHz": 9.43}, "Ga2": {"Vzz_1e21_V_per_m2": 12.2, "asymmetry": 0.55, "Vzz_axis": "at right angles to c", "isotope": "69Ga", "quadrupole_coupling_size_MHz": 50.5, "highest_NQR_line_MHz": 26.5}}}, "structure": {"cell": {"a": 4.101, "c": 6.562}, "sites": [["Sc", "1a", 0, 0, 0], ["Co", "1b", 0, 0, 0.5], ["Ga", "1c", 0.5, 0.5, 0], ["Ga", "4i", 0, 0.5, 0.3042]], "relaxed_in": "r²SCAN", "starting_structure": "a calculated one from the Materials Project"}, "ground_state": {"method": "r²SCAN", "program": "dft", "energy_above_hull_meV_per_atom": 0, "magnetic_order": "none"}, "notes_on_the_results": {"notes": ["In 10²¹ V/m², Vzz comes out as +0.15 (asymmetry 0.00) at Co. That isn't given as a value, since it changes much with the k-points.", "By Löwdin's projections, Ga1's p orbital along the axis of Vzz holds 0.67 electrons, and the two across it 0.77 each on average; Ga2's p orbital along the axis of Vzz holds 0.55 electrons, and the two across it 0.80 each on average. These counts move charge from anions to cations, so they compare only between sites with like neighbours, and to about 0.03 electron. In our tests such counts followed large changes of a gradient, but not always those of about 10%.", "At Sc, a coarser mesh of k-points may change the gradient by up to a quarter, or by 0.04 × 10²¹ V/m² where it is small."]}, "run_times": {"this_property": ["r²SCAN single point with electric field gradients (7 atoms, 3,528 k-points): 10 s on 16 vCPUs (AMD EPYC).", "r²SCAN single point with electric field gradients (7 atoms, 1,690 k-points): 25 s on 4 vCPUs (AMD EPYC).", "r²SCAN single point (7 atoms, 810 k-points): 19 s on 4 vCPUs (AMD EPYC).", "Together these used 5.6 vCPU-minutes."]}}